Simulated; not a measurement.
{"formula": "Ba2GeSi", "space_group": "Amm2", "property": "optical response and colour of a metal", "method": {"name": "r²SCAN", "program": "dft", "known_error": "In our tests on 21 metals, its reflectance near 633 nm missed the measured one by 4 percentage points in the median, but by 19 to 28 in copper, TiN and AuAl₂, and in an earlier test by 38 in VN."}, "notes": ["The spectrum is that of independent particles, without local fields or spin–orbit coupling. The free electrons' damping isn't calculated, but taken as 0.1 eV. The transitions between bands are smeared by 0.1 eV, and their lifetimes, which would smooth peaks and dips, are left out.", "A reflectance is a flat surface's at normal incidence, and the colour is that of its mirror reflection in daylight. They and ε are means over polarisations. The film is free-standing and has that mean ε, and the sunlight is AM1.5G. The sphere is far smaller than the wavelength, and a value for a range is a mean over photon energy.", "The lowest plasmon is taken as the first energy at which ε₁ rises through zero with an ε₂ under 2, or under 5 if that zero is sharp. The strongest peak of energy loss can lie far higher. Over 8 eV ε₁ often grazes zero, so the plasmon can be many eV wide, and another zero could have counted. Its energy hasn't been tested against measurement."], "structure": {"cell": {"a": 4.228, "b": 5.076, "c": 12.057}, "sites": [["Ba", "2a", 0, 0, 0], ["Ba", "2b", 0.5, 0, 0.2759], ["Ge", "2a", 0, 0, 0.699], ["Si", "2b", 0.5, 0, 0.5773]], "relaxed_in": "r²SCAN", "starting_structure": "a calculated one from the Open Quantum Materials Database"}, "values": {"unscreened_plasma_energy_of_free_electrons_eV": 1.69, "least_unscreened_plasma_energy_over_polarisations_eV": 0.98, "polarisation_of_plasmon_and_onset": "along a", "lowest_plasmon_eV": 10.4, "interband_onset_eV": null, "reflectance_percent": {"450 nm": 42, "550 nm": 38, "633 nm": 39, "650 nm": 40}, "permittivity_at_633_nm": {"ε1": 8.5, "ε2": 11}, "interband_ε2": {"0.5 eV": 13, "0.75 eV": 13, "1 eV": 16, "1.25 eV": 8.4, "1.5 eV": 7.7, "2 eV": 11, "3 eV": 14, "5 eV": 6.3}, "colour_CIELAB": {"L*": 69, "a*": 1, "b*": -4, "C*": 4}, "sunlight_absorbed_by_an_opaque_piece_percent": 60, "daylight_through_a_10_nm_film_percent": 35, "width_of_hyperbolic_range_eV": 0.0, "absorption_of_a_small_sphere_in_water_um2_per_um3": {"400 to 700 nm": 12, "700 to 1350 nm": 4.9}, "mean_interband_ε2_from_800_to_2500_nm": 12}, "ground_state": {"method": "r²SCAN", "program": "dft", "energy_above_hull_meV_per_atom": 7, "magnetic_order": "none"}, "notes_on_the_results": {"notes": ["The free electrons' plasma energy is 1.69 eV (2.4 along a, 1.4 along b and 1.0 along c). The plasmon is given for light polarised along a, where the crystal conducts best. That polarisation's ε₁ first rises through zero at 0.41 eV, but with an ε₂ of 25 that is too damped to count as a plasmon. The lowest zero that is sharp, or has little loss, is the plasmon at 10.40 eV.", "Up to 8 eV, the mean ε₂ of the transitions between bands has local peaks of 16 at 0.9 eV and 14 at 3.1 eV. For light polarised along a, the ε₂ of the transitions between bands is already over 1 at 0.3 eV, the lowest energy that is looked at, so no onset is given. A clear window, in which it stays under 1 just above the plasmon, is looked for only where the plasmon lies under 5 eV.", "At 633 nm, depending on the polarisation, it reflects 44% along a, 36% along b and 38% along c, a contrast of 8 points.", "Between 0.5 and 5 eV, a small sphere of it in water absorbs with its most prominent peak at 1.28 eV, where its cross-section for each volume is 6.3 μm² per μm³ and ε is 2.5 + 12i for the polarisation that absorbs most. By 5 eV that cross-section has risen further, to 82. The sphere's plasmon needs ε₁ near −3.5 and a small ε₂.", "From 3.07 eV to 4.81 eV, ε₁ is negative for one polarisation and positive for another, and that is the widest of several such stretches. But to count as hyperbolic it has to be larger in size than ε₂ in both, and no such range is 0.05 eV wide. Within that stretch it comes nearest at 3.40 eV, where ε is −3.9 + 12i along a, 2.2 + 11i along b and 4.4 + 14i along c."]}, "run_times": {"this_property": ["r²SCAN single point with independent-particle optics (4 atoms, 480 k-points, 240-point k-mesh for the optics, 66 bands, k·p interpolation between the k-points): 54 s on 4 vCPUs (AMD EPYC)."]}}